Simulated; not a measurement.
{"formula": "LaMgIn3", "space_group": "I-4m2", "property": "orbital make-up of the electronic states", "method": {"name": "r²SCAN, with Löwdin's projections of the states", "program": "our DFT code", "known_error": "In our tests on 61 crystals, our DFT code and VASP agreed within 0.05 eV on a centre and 1 point on a share nine times in ten, but another choice of orbitals often changes a share by 10 to 60% of itself, and typically moves a centre by 0.1 eV, or by 0.3 for an early metal's d and 0.7 for a metal's p."}, "notes": ["Our DFT code projects the states on free atoms' orbitals, made orthogonal by Löwdin's method, and our own script averages over energy, so counts and shares are approximate.", "A shell's centre is the mean energy of the middle 80% of its filled states, over all its element's atoms, and its marks are the means around their 10% and 90% points. Its count includes its share of the bonds, so a formally empty shell has one too.", "Energies are from the Fermi level, and states are counted down to −12 eV, or −17 for La 5d, In 5s and In 5p. A shell may have gaps between its marks, so its centre is a mean and needn't be a level. Weight in a distant band can pull a mark far out, and the centre too.", "Densities of states are of both spins, and are converged to about 5%, except beside narrow peaks and in dips. Those at the Fermi level are averaged over about 0.1 eV, so beside a steep edge they take in its tail.", "The rest of the states lies in shells that aren't named, such as most elements' outer s, or in no orbital, as between the atoms. Most metals' empty p shells aren't projected on, so their neighbours' counts and shares take in part of that weight.", "The d shell of La is wide enough to take in part of the neighbours' states, so its weight in the filled states and at the Fermi level can be too high.", "The f shell of La is empty in the free atom, so its count is mixed in from other states, and its weight in the filled states and at the Fermi level depends much on the projection.", "These states are calculated without spin–orbit coupling, which would split In 5p."], "structure": {"cell": {"a": 4.619, "c": 12.535}, "sites": [["La", "2a", 0, 0, 0], ["Mg", "2c", 0, 0.5, 0.25], ["In", "2d", 0, 0.5, 0.75], ["In", "4e", 0, 0, 0.3902]], "relaxed_in": "r²SCAN", "starting_structure": "a calculated one from the Open Quantum Materials Database"}, "values": {"filled_shells": {"La 5d": {"electrons_per_atom": 2.1, "centre_eV": -1.92, "lower_mark_eV": -6.0, "upper_mark_eV": -0.2}, "La 4f": {"electrons_per_atom": 0.1, "centre_eV": -1.21, "lower_mark_eV": -3.8, "upper_mark_eV": -0.1}, "In 5s": {"electrons_per_atom": 1.1, "centre_eV": -6.37, "lower_mark_eV": -8.6, "upper_mark_eV": -2.7}, "In 5p": {"electrons_per_atom": 2.4, "centre_eV": -2.92, "lower_mark_eV": -6.8, "upper_mark_eV": -1.0}}, "states_at_the_fermi_level_per_eV_per_atom": 0.59, "mean_states_per_eV_per_atom_in_ranges_from_the_fermi_level": {"−1.5 to 0 eV": 0.38, "−0.3 to 0 eV": 0.41, "0 to 0.3 eV": 0.55, "0 to 1.5 eV": 1.57}, "shares_at_the_fermi_level_percent": {"La 5d": 41, "In 5p": 30, "In 5s": 15, "La 4f": 7, "the rest": 7}, "states_at_the_fermi_level_per_eV_per_atom_of_its_element": {"La 5d": 1.21, "La 4f": 0.21, "In 5s": 0.14, "In 5p": 0.3}}, "ground_state": {"method": "r²SCAN", "program": "our DFT code", "energy_above_hull_meV_per_atom": 36, "magnetic_order": "none"}, "notes_on_the_results": {"notes": ["Within 1.5 eV of the Fermi level the density of states, per eV and atom and averaged over about 0.1 eV, is highest (7.17) at the upper end of that range. Within 1.5 eV of the Fermi level it is lowest (0.24) at −0.40 eV."]}, "run_times": {"this_property": ["Our DFT code, r²SCAN single point with density of states (5 atoms, 8×8×8 k-mesh, 15×15×15 k-mesh for the density of states): 61 s on 4 vCPUs (AMD EPYC)."]}}